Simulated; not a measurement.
{"formula": "NiPt2Sn4", "space_group": "C2/m", "property": "relaxed structure and formation energy", "method": {"name": "r²SCAN", "program": "our DFT code", "known_error": "On alloys and other crystals with few anions or none in our tests, it missed measured formation enthalpies by 0.05 eV per atom and volumes by 1.5% on average. Its competing phases and elements may have used any of our builds. Put on one zero, their energies agreed within 0.13 meV per atom in nine of ten, but about one magnetic run in fifty ended in another state."}, "notes": ["A learned potential took the relaxation's first steps, and DFT finished it. No distortion of lower symmetry was looked for, except any that an order of spins or orbitals brings, so the crystal may be unstable against one.", "The values with spin–orbit coupling rest on a further run, with no atom moved. All the others leave it out. In our tests on six compounds, our DFT code and VASP differed by 0.01 eV per atom on average in the coupling's effect on the formation energy.", "The hull is built from a list of measured and predicted phases of these elements, in the same method. Most of those were relaxed by a learned potential and then loosely by DFT, which in a few left the potential's cell as it was.", "In our tests the cohesive energies of 22 transition metals missed by 0.4 eV per atom on average, and a compound carries its elements' errors in proportion.", "The states at the Fermi level are averaged over about 0.1 eV.", "A label such as Sn1 counts that element's sites, in the structure's order.", "The formation energy is relative to ferromagnetic fcc Ni, fcc Pt and grey Sn.", "r²SCAN puts grey tin, the reference for Sn, about 0.1 eV per atom too far below white tin, the metal (against the real difference in Mehl et al., arXiv:2010.07168). So a metal's formation energy can be about 0.1 eV too high for each Sn atom, as our fit to measured intermetallics also finds, with a wide scatter. That changes its energy above the hull only where elemental Sn is a competing phase."], "caution": "Some of these results are doubtful; see the notes after them.", "values": {"formation_energy_eV_per_atom": -0.379, "energy_above_hull_meV_per_atom": 56, "cohesive_energy_eV_per_atom": 4.53, "band_gap_eV": 0.0, "states_at_fermi_level_per_eV_per_atom": 0.44, "unenhanced_sommerfeld_coefficient_mJ_per_K2_per_mol_of_atoms": 1.03, "density_g_per_cm3": 10.65, "volume_Å3_per_atom": 20.58, "magnetic_order": "none", "formation_energy_with_spin_orbit_eV_per_atom": -0.356, "band_gap_with_spin_orbit_eV": 0.0, "states_at_fermi_level_with_spin_orbit_per_eV_per_atom": 0.44, "dimensions_of_bonding": 3, "is_polar": false, "nearest_neighbours_Å": {"Ni–Sn": 2.62, "Pt–Sn": 2.68}, "neighbours": {"Ni": "6 Sn (4 at 2.62 and 2 at 2.64 Å) and 2 Pt at 2.73 Å", "Pt": "6 Sn (1 at 2.68, 4 at 2.71 and 1 at 2.72 Å) and 1 Ni at 2.73 Å", "Sn1": "1 Ni at 2.64 Å, 3 Pt (2 at 2.71 and 1 at 2.72 Å) and 3 Sn (1 at 3.01 and 2 at 3.42 Å)", "Sn2": "2 Ni at 2.62 Å, 3 Pt (1 at 2.68 and 2 at 2.71 Å) and 3 Sn (2 at 3.42 and 1 at 3.46 Å)"}, "shortest_distances_of_other_pairs_Å": {"Pt–Pt": 3.7, "Ni–Ni": 3.94}, "lowest_mixture_of_other_formulas": [{"formula": "NiPtSn2", "space_group": "P-3m1", "share_of_atoms": 0.571, "formation_energy_eV_per_atom": -0.432, "structure_is_by_analogy": true}, {"formula": "PtSn2", "space_group": "Fm-3m", "share_of_atoms": 0.429, "formation_energy_eV_per_atom": -0.438, "structure_is_from": "the Materials Project"}], "energy_above_that_mixture_meV_per_atom": 56}, "structure": {"cell": {"a": 12.793, "b": 3.941, "c": 6.615, "beta": 120.25}, "sites": [["Ni", "2a", 0, 0, 0], ["Pt", "4i", 0.2469, 0, 0.2607], ["Sn", "4i", 0.106, 0, 0.4604], ["Sn", "4i", 0.3795, 0, 0.0498]], "relaxed_in": "r²SCAN", "before_relaxation": {"source": "a calculated one from the Alexandria database", "space_group": "C2/m", "cell": {"a": 12.911, "b": 3.979, "c": 6.704, "beta": 120.34}, "sites": [["Ni", "2a", 0, 0, 0], ["Pt", "4i", 0.2459, 0, 0.2589], ["Sn", "4i", 0.1068, 0, 0.4616], ["Sn", "4i", 0.3804, 0, 0.0533]]}}, "notes_on_the_results": {"notes": ["Another structure of this formula, one from Alexandria in space group R-3m, lies 29 meV per atom below the crystal. That structure has a formation energy of −0.407 eV per atom and 20.3 Å³ per atom, and is listed with 7 atoms in its primitive cell. On its own mesh of k-points, that structure's gap is zero in r²SCAN.", "No lower state came from starting with parallel or opposed spins."]}, "run_times": {"relaxation_and_ground_state": ["The learned potential PET-OMat, first guess at the structure, which DFT may not use (7 atoms): 7 s on 4 vCPUs (Intel Xeon).", "Our DFT code, r²SCAN single point, 9 runs (7 atoms): from 14 s (240 k-points, light settings) to 32 s (240 k-points, spin-polarised, light settings) on 4 vCPUs (Intel Xeon), summing to 3.1 min.", "Our DFT code, r²SCAN single point, 5 runs: from 11 s (7 atoms, 648 k-points) to 33 s (14 atoms, 144 k-points, spin-polarised, light settings) on 16 vCPUs, summing to 1.8 min.", "Our DFT code, r²SCAN relaxation, 2 runs (7 atoms): 9 s (288 k-points, 7 steps) and 11 s (648 k-points, 5 steps) on 16 vCPUs (AMD EPYC).", "Our DFT code, r²SCAN single point with band energies (7 atoms, 300 k-points, bands at 414 k-points): 9 s on 16 vCPUs (AMD EPYC).", "Our DFT code, r²SCAN single point with density of states (7 atoms, 135 k-points, 1,080-point k-mesh for the density of states): 9 s on 16 vCPUs (Intel Xeon).", "Our DFT code, r²SCAN+SOC single point with density of states (7 atoms, 135 k-points, 1,080-point k-mesh for the density of states): 33 s on 16 vCPUs (Intel Xeon).", "Together these used 60 vCPU-minutes."]}}